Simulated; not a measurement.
{"material": "amorphous SiO₂/largely crystalline HfO₂ with an oxide layer of 50% B and 50% Ce", "family": "dipole layers between amorphous silica and largely crystalline hafnia", "design": {"dopant": "B", "codopant": "Ce", "share": 50}, "added_cations_1e14_per_cm2": {"B": 3.63, "Ce": 3.63}, "method": "Learned potentials made this structure. NEP89 quenched the two films, and PET-MAD relaxed them, and then, with every mass set to 25 u, melted the middle of the stack at 5000 K, held it at 3200 K for 4.5 ps, cooled it to 1400 K in 9 ps and then to 100 K, and relaxed it. r²SCAN at 500 eV (PAW, Γ point, dipole correction) then relaxed it for up to 12 steps, towards 0.12 eV/Å. Atoms tagged 0 stayed where the potentials put them, and those tagged 2 moved as one body. The undoped stacks' and crystalline oxides' values were calculated beforehand in the DFT code, with the same PAW files. A threshold shift is the vacuum step of a blank, which is the same stack with a layer of HfO₂, less this stack's.", "check_against_measurements": "This method missed its check: for six elements, differences between mean shifts were 0.32 V off, where 0.25 was allowed and predicting no change gives 0.44. That supports a large change's direction, and not its size. The other quantities are unchecked. No measured shift was compared for B. No measured shift was compared for Ce.", "limits": "There is no silicon channel, gate metal or fixed charge, and the layer was put at the interface by hand. The potentials have no explicit long-range electrostatics. PET-MAD's energies favour large dipoles more than r²SCAN's do, so it probably exaggerates differences between layers. The slab's free faces can set its gap. The melt's height is fixed by an assumed volume for each oxide, which the added thickness mostly repeats.", "note": "This is one small glass. Its step scatters from glass to glass by 0.6 to 1.2 V, depending on the layer, so only the mean of many is a prediction. A state's shares are as the DFT code divides it among the atoms, and another division would give other shares.", "zero_of_the_shifts": "The blank only adds HfO₂ to HfO₂, which should shift nothing, yet its vacuum step lies 0.26 ± 0.05 V from that of the stack with no layer, for an unknown cause. So the zero of these shifts is unsure by about that much, and those from the blank were mostly more negative than the measured ones.", "threshold_shift_of_all_cells_V": {"mean": -0.518, "standard_error": 0.064, "cells": 124, "mean_from_the_stack_with_no_layer": -0.257}, "r2SCAN": {"vacuum_step_hafnia_less_silica_eV": -1.1, "slab_gap_eV": 0.873, "highest_filled_state_shares": {"O": 0.92, "Si": 0.0, "Hf": 0.05, "Ce": 0.03, "B": 0.0}, "lowest_empty_state_shares": {"O": 0.03, "Si": 0.0, "Hf": 0.0, "Ce": 0.96, "B": 0.0}, "threshold_shift_V": 0.074, "largest_force_left_eV_per_angstrom": 0.116, "dopants": {"B": {"effective_coordination_number": 2.97, "oxygen_bond_angstrom": 1.373, "share_of_its_oxygens_on_Si": 0.08, "share_of_its_oxygens_on_Hf": 0.83}, "Ce": {"effective_coordination_number": 4.92, "oxygen_bond_angstrom": 2.237, "share_of_its_oxygens_on_Si": 0.27, "share_of_its_oxygens_on_Hf": 0.77}}, "Si_O_Si_bridges": 42, "oxygens_on_one_Si": 12, "O_O_bonds": 0}, "structure_from_the_learned_potentials": {"cell_angstrom": [10.5, 10.5, 29.0], "elements": "O Si O Si O O O O O O Si O Si O O O O Si O Si O O O Si O O Si O O O O Si Si Si O O Si O Si O O O O O O O Si Si Si O Si O Si Si O Si O O O O Si O Si Si O O O O O O Si O O Hf O O O O O O O Hf O O Hf O O Hf Hf Hf Hf O O O O O Hf O O O O O Hf O Hf Hf Hf O Hf O Hf Hf O O O Hf O Hf Hf O O O O Hf O O O O O O Hf O O Hf O O Hf O O Hf Hf O O O Ce O O O Ce O B Ce B O O O O Ce O O O B O O O B", "tags": "1000110001011011010110111001100111110001110011100010011110000100000001001121121222111222111222112121122121211221121121122122122221122211211222111111111111111111111111", "positions_angstrom": [[1.718, 2.781, 10.357], [8.499, 0.38, 6.433], [6.005, 5.307, 8.025], [9.253, 5.872, 6.968], [6.811, 1.568, 12.103], [6.662, 3.625, 10.151], [2.183, 1.842, 8.214], [8.112, 10.235, 7.876], [0.698, 2.908, 6.293], [6.33, 9.137, 9.552], [9.8, 2.844, 7.14], [9.946, 8.281, 10.393], [0.997, 1.693, 9.357], [5.594, 0.103, 7.407], [2.771, 7.292, 12.306], [8.847, 2.732, 10.697], [1.512, 9.627, 7.882], [6.425, 8.006, 10.721], [10.091, 1.973, 8.477], [9.131, 6.943, 9.864], [4.201, 3.939, 9.613], [7.318, 10.379, 5.421], [6.837, 1.156, 9.549], [3.184, 3.416, 10.794], [9.027, 10.421, 11.784], [7.854, 5.862, 6.136], [1.434, 7.113, 6.119], [3.373, 10.44, 15.169], [2.712, 8.379, 9.857], [1.994, 0.681, 5.853], [9.397, 4.352, 7.507], [2.54, 5.791, 12.868], [10.347, 9.727, 11.151], [2.004, 3.181, 15.761], [0.995, 5.749, 13.454], [6.742, 8.531, 12.207], [5.011, 2.874, 6.218], [5.503, 6.865, 5.918], [4.252, 7.87, 5.926], [7.58, 6.966, 10.317], [5.221, 7.484, 15.671], [0.632, 0.326, 10.192], [9.069, 6.907, 8.232], [4.816, 9.271, 5.21], [0.793, 9.39, 12.469], [4.933, 7.349, 10.764], [9.285, 4.188, 11.308], [2.5, 8.381, 8.274], [2.096, 2.129, 6.609], [8.59, 2.023, 6.411], [3.591, 8.155, 11.203], [5.71, 4.23, 5.637], [5.738, 3.947, 8.902], [0.382, 4.246, 13.674], [9.686, 5.473, 10.369], [7.305, 2.199, 10.669], [1.62, 3.35, 14.208], [1.685, 7.072, 7.738], [0.053, 6.23, 6.0], [9.991, 10.393, 6.127], [1.025, 9.971, 6.352], [9.487, 0.562, 17.612], [6.66, 10.376, 8.588], [6.28, 5.552, 6.424], [3.852, 8.416, 7.392], [5.303, 1.534, 5.336], [3.381, 3.003, 6.184], [5.571, 2.79, 7.763], [1.128, 8.597, 5.524], [2.817, 4.719, 11.704], [5.718, 0.02, 5.784], [2.946, 6.941, 5.433], [9.926, 2.94, 19.037], [1.164, 7.674, 17.451], [6.422, 9.248, 21.97], [7.692, 3.609, 16.604], [1.14, 5.062, 20.17], [6.42, 4.002, 21.972], [8.11, 6.698, 15.053], [8.173, 3.675, 23.782], [8.172, 8.927, 23.783], [4.67, 5.116, 22.265], [6.123, 6.044, 13.529], [1.066, 0.178, 20.052], [9.828, 1.116, 19.642], [9.921, 9.25, 21.967], [1.179, 1.233, 23.73], [8.171, 10.364, 22.257], [1.04, 3.991, 18.558], [2.937, 0.695, 19.413], [8.136, 0.327, 13.523], [9.924, 1.275, 21.776], [4.673, 1.233, 23.729], [2.918, 4.003, 21.972], [9.854, 0.695, 14.704], [0.826, 9.769, 16.753], [4.672, 10.363, 22.258], [4.749, 10.499, 20.107], [1.169, 3.673, 23.79], [2.856, 9.065, 18.611], [2.441, 7.832, 15.804], [6.421, 6.526, 21.78], [2.921, 7.779, 23.362], [0.02, 5.982, 17.942], [2.921, 2.526, 23.357], [9.254, 2.243, 15.902], [9.922, 2.529, 23.358], [0.7, 2.649, 16.577], [3.933, 5.84, 15.991], [1.167, 8.926, 23.784], [1.171, 5.114, 22.265], [9.726, 6.828, 19.641], [2.317, 2.524, 19.025], [2.924, 1.28, 21.77], [7.79, 7.815, 19.547], [3.225, 7.137, 19.765], [4.667, 3.673, 23.786], [6.459, 6.198, 19.668], [6.594, 7.864, 14.115], [9.924, 3.998, 21.971], [8.164, 1.236, 23.727], [3.14, 6.584, 17.84], [1.177, 6.486, 23.734], [1.17, 10.366, 22.257], [8.139, 4.67, 12.335], [2.926, 6.529, 21.778], [2.92, 9.254, 21.975], [9.921, 6.525, 21.78], [8.173, 6.485, 23.736], [9.889, 8.694, 18.18], [6.528, 9.492, 19.494], [6.42, 1.276, 21.771], [4.672, 8.923, 23.783], [6.422, 7.777, 23.362], [6.474, 5.13, 18.04], [8.158, 0.086, 20.118], [9.922, 7.782, 23.359], [4.578, 5.541, 20.18], [3.472, 5.527, 14.157], [6.419, 2.528, 23.355], [8.173, 5.115, 22.262], [4.672, 6.483, 23.74], [5.166, 7.893, 19.333], [6.217, 10.151, 14.111], [4.336, 8.986, 17.03], [3.947, 9.577, 11.91], [8.302, 5.392, 20.16], [1.2, 7.556, 19.622], [4.734, 0.739, 12.938], [5.568, 4.542, 15.986], [6.594, 4.366, 16.948], [1.137, 9.318, 14.537], [3.413, 0.964, 16.095], [3.916, 2.278, 11.743], [9.673, 4.008, 14.74], [7.787, 2.099, 14.491], [8.504, 8.847, 14.407], [7.308, 4.509, 14.221], [0.036, 3.724, 12.208], [3.644, 0.703, 17.414], [2.394, 4.497, 16.626], [10.155, 9.846, 17.49], [3.319, 2.243, 15.645], [6.231, 9.768, 17.613], [10.31, 7.686, 15.519], [9.044, 7.709, 15.05]]}, "structure_after_r2SCAN": {"cell_angstrom": [10.5, 10.5, 29.0], "elements": "O Si O Si O O O O O O Si O Si O O O O Si O Si O O O Si O O Si O O O O Si Si Si O O Si O Si O O O O O O O Si Si Si O Si O Si Si O Si O O O O Si O Si Si O O O O O O Si O O Hf O O O O O O O Hf O O Hf O O Hf Hf Hf Hf O O O O O Hf O O O O O Hf O Hf Hf Hf O Hf O Hf Hf O O O Hf O Hf Hf O O O O Hf O O O O O O Hf O O Hf O O Hf O O Hf Hf O O O Ce O O O Ce O B Ce B O O O O Ce O O O B O O O B", "tags": "1000110001011011010110111001100111110001110011100010011110000100000001001121121222111222111222112121122121211221121121122122122221122211211222111111111111111111111111", "positions_angstrom": [[1.748, 2.874, 10.338], [8.499, 0.38, 6.433], [6.005, 5.307, 8.025], [9.253, 5.872, 6.968], [6.983, 1.753, 12.096], [6.712, 3.639, 10.104], [2.183, 1.842, 8.214], [8.112, 10.235, 7.876], [0.698, 2.908, 6.293], [6.288, 9.12, 9.487], [9.8, 2.844, 7.14], [9.964, 8.408, 10.339], [1.017, 1.766, 9.353], [5.594, 0.103, 7.407], [2.767, 7.468, 12.246], [8.949, 2.837, 10.579], [1.512, 9.627, 7.882], [6.451, 8.107, 10.739], [10.091, 1.973, 8.477], [9.168, 7.044, 9.851], [4.222, 3.988, 9.6], [7.318, 10.379, 5.421], [6.864, 1.128, 9.605], [3.205, 3.515, 10.79], [9.102, 10.616, 11.723], [7.854, 5.862, 6.136], [1.434, 7.113, 6.119], [3.672, 11.053, 14.915], [2.763, 8.441, 9.835], [1.994, 0.681, 5.853], [9.397, 4.352, 7.507], [2.618, 5.969, 12.795], [10.374, 9.841, 11.099], [2.215, 3.643, 15.613], [1.061, 5.95, 13.323], [6.723, 8.862, 12.138], [5.011, 2.874, 6.218], [5.503, 6.865, 5.918], [4.252, 7.87, 5.926], [7.649, 7.089, 10.415], [5.475, 7.889, 15.556], [0.722, 0.395, 10.174], [9.069, 6.907, 8.232], [4.816, 9.271, 5.21], [0.824, 9.51, 12.405], [4.978, 7.434, 10.846], [9.344, 4.289, 11.23], [2.5, 8.381, 8.274], [2.096, 2.129, 6.609], [8.59, 2.023, 6.411], [3.634, 8.282, 11.179], [5.71, 4.23, 5.637], [5.738, 3.947, 8.902], [0.492, 4.454, 13.554], [9.773, 5.601, 10.357], [7.427, 2.26, 10.6], [1.777, 3.618, 14.06], [1.685, 7.072, 7.738], [0.053, 6.23, 6.0], [9.991, 10.393, 6.127], [1.025, 9.971, 6.352], [9.76, 1.071, 17.425], [6.66, 10.376, 8.588], [6.28, 5.552, 6.424], [3.852, 8.416, 7.392], [5.303, 1.534, 5.336], [3.381, 3.003, 6.184], [5.571, 2.79, 7.763], [1.128, 8.597, 5.524], [2.88, 4.86, 11.656], [5.718, 0.02, 5.784], [2.946, 6.941, 5.433], [10.194, 3.55, 18.781], [1.443, 8.184, 17.212], [6.745, 9.93, 21.728], [7.897, 4.024, 16.539], [1.542, 5.676, 19.924], [6.743, 4.683, 21.729], [8.457, 7.045, 14.867], [8.496, 4.357, 23.54], [8.495, 9.609, 23.541], [4.993, 5.798, 22.023], [6.354, 6.384, 13.474], [1.384, 0.803, 19.803], [10.154, 1.752, 19.441], [10.244, 9.932, 21.725], [1.502, 1.915, 23.488], [8.494, 11.046, 22.015], [1.319, 4.612, 18.333], [3.251, 1.332, 19.182], [8.35, 0.662, 13.51], [10.247, 1.957, 21.534], [4.996, 1.915, 23.487], [3.241, 4.684, 21.73], [10.106, 1.089, 14.575], [1.116, 10.298, 16.575], [4.995, 11.045, 22.016], [5.067, 11.147, 19.862], [1.492, 4.355, 23.548], [3.206, 9.636, 18.396], [2.725, 8.427, 15.546], [6.744, 7.208, 21.538], [3.244, 8.461, 23.119], [0.293, 6.542, 17.735], [3.244, 3.208, 23.115], [9.471, 2.618, 15.859], [10.244, 3.211, 23.116], [0.956, 3.05, 16.434], [4.188, 6.268, 15.836], [1.49, 9.608, 23.542], [1.494, 5.796, 22.022], [9.996, 7.49, 19.412], [2.631, 3.141, 18.764], [3.247, 1.961, 21.528], [8.082, 8.475, 19.341], [3.52, 7.732, 19.517], [4.99, 4.355, 23.543], [6.766, 6.852, 19.438], [6.853, 8.196, 14.055], [10.247, 4.68, 21.729], [8.487, 1.918, 23.485], [3.391, 7.118, 17.591], [1.5, 7.168, 23.492], [1.493, 11.048, 22.014], [8.15, 4.714, 12.217], [3.249, 7.211, 21.535], [3.243, 9.936, 21.733], [10.244, 7.207, 21.538], [8.496, 7.167, 23.493], [10.139, 9.203, 17.932], [6.832, 10.144, 19.278], [6.742, 1.958, 21.529], [4.995, 9.605, 23.541], [6.745, 8.459, 23.12], [6.798, 5.755, 17.832], [8.472, 0.741, 19.873], [10.244, 8.463, 23.117], [4.896, 6.181, 19.937], [3.618, 5.814, 14.051], [6.742, 3.21, 23.113], [8.496, 5.797, 22.02], [4.994, 7.165, 23.497], [5.47, 8.519, 19.047], [6.429, 10.417, 14.128], [4.663, 9.552, 16.821], [3.925, 9.728, 11.869], [8.617, 6.054, 19.922], [1.498, 8.167, 19.344], [4.97, 0.83, 12.77], [5.774, 4.944, 15.92], [6.845, 4.844, 16.854], [1.417, 9.837, 14.371], [3.735, 1.546, 15.882], [3.979, 2.406, 11.743], [9.818, 4.314, 14.655], [7.949, 2.396, 14.509], [8.741, 9.228, 14.293], [7.49, 4.804, 14.168], [0.081, 3.833, 12.151], [3.955, 1.237, 17.186], [2.521, 5.026, 16.42], [10.44, 10.368, 17.298], [3.617, 2.846, 15.528], [6.54, 10.391, 17.388], [10.62, 8.167, 15.332], [9.347, 8.093, 14.879]]}, "run_times": ["melt and quench of 2 cells with the learned potential PET-MAD, 64 runs (166 atoms): 3,548 to 6,232 s each on 4 vCPUs (AMD EPYC, Intel Xeon).", "r²SCAN relaxation, 127 runs (166 atoms): 503 to 9,206 s each on 16 vCPUs (AMD EPYC, Intel Xeon).", "HSE06 single point, 4 runs (166 atoms): 653 to 1,732 s each on 16 vCPUs (AMD EPYC, Intel Xeon)."]}